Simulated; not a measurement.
{"formula": "ZrI2Cl", "space_group": "Amm2", "property": "effective masses", "method": {"name": "r²SCAN+rVV10 without spin–orbit coupling or phonons, as the bare bands' conductivity masses, averaged over each edge's carriers at 300 K", "program": "The DFT code and BoltzTraP2 26.3.1"}, "notes": ["A carrier's mass is the harmonic mean over directions.", "The distance to the next band is the least at one k-point, among the states within 0.1 eV of the edge.", "Coordinates of k are in the reciprocal axes of the conventional cell."], "caution": "Some of these results are doubtful; see the notes after them.", "structure": {"cell": {"a": 6.374, "b": 12.38, "c": 7.294}, "sites": [["Zr", "4c", 0.2425, 0, 0], ["I", "2a", 0, 0, 0.3353], ["I", "2b", 0.5, 0, 0.6671], ["I", "4d", 0, 0.174, 0.8475], ["Cl", "4e", 0.5, 0.1383, 0.1398]], "relaxed_in": "r²SCAN+rVV10", "starting_structure": "a calculated one from the Open Quantum Materials Database"}, "values": {"electron_mass_mₑ": 1.5, "electron_masses_by_direction_mₑ": {"along c": 0.88, "along b": 1.4, "along a": 5.4}, "electron_density_of_states_mass_mₑ": 2.7, "effective_density_of_conduction_states_at_300_K_per_cm3": 1.1e+20, "conduction_bottom_at": "zone-boundary point k = (0, 0.5, 0.5)", "distance_to_the_next_conduction_band_eV": 0.21, "hole_mass_mₑ": 0.32, "hole_masses_by_direction_mₑ": {"along a": 0.11, "along c": 8.2, "along b": 19}, "hole_density_of_states_mass_mₑ": 2.3, "effective_density_of_valence_states_at_300_K_per_cm3": 8.8e+19, "valence_top_at": "zone-boundary point k = (0.5, 0.5, 0.5)", "distance_to_the_next_valence_band_eV": 2.55}, "ground_state": {"method": "r²SCAN+rVV10", "program": "dft", "energy_above_hull_meV_per_atom": 18, "magnetic_order": "none"}, "notes_on_the_results": {"notes": ["The gap of these bands, 0.22 eV, is well under HSE06's with spin–orbit coupling, 0.74, so a light band's mass is probably too light.", "The remaining notes are on the crystal's structure and ground state.", "Another structure of this formula, one from OQMD in space group Cmcm, lies 9 meV per atom below the crystal.", "In r²SCAN+rVV10, a gap as narrow as this crystal's is often half the real one, or less."], "on_the_method": {"known_error": "These bands' gap is far from HSE06's, which our tests don't cover, and a light band's mass can then be off by a factor of two or more."}}, "run_times": {"this_property": ["r²SCAN+rVV10 single point with band energies (8 atoms, 96 k-points, bands at 45 k-points): 29 s on 4 vCPUs (Intel Xeon).", "r²SCAN+rVV10 single point with band energies, 5 runs (8 atoms, 96 k-points): from 12 s (bands at 251 k-points) to 37 s (bands at 320 k-points) on 16 vCPUs, summing to 1.8 min.", "BoltzTraP2, band interpolation and Boltzmann transport (8 atoms, 5 bands, 747 irreducible k-points): 17 s on 4 vCPUs (Intel Xeon).", "Together these used 32 vCPU-minutes."]}}